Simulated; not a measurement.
{"formula": "Tl6TaCl12", "space_group": "R-3", "property": "electric field gradients and quadrupole couplings", "method": {"name": "r²SCAN+rVV10", "program": "dft", "known_error": "In our tests on 74 crystals, none a known magnet or with a U, 83 quadrupole couplings lay typically 10% from the measured ones, but small ones can be far off, and in four salts with nearly degenerate d orbitals Fe's Mössbauer splittings were mostly 1.6 to 3 times too large."}, "notes": ["The gradients are for atoms at rest. Vzz is the tensor's principal value of largest size. A coupling is the size of eQVzz/h, for the isotope's tabulated quadrupole moment Q (Stone, IAEA, INDC(NDS)-0833, 2021). A site's number counts its element's sites in the structure's order.", "Spin–orbit coupling is left out, which can move the gradients at and beside Tl and Ta. In our tests it moved some heavy elements' by next to nothing, and Bi's in Bi₂Se₃ by over half.", "We haven't compared a gradient at Tl with measurement, so the known error doesn't cover it.", "The gradients are those of the magnetic state, whose order, uneven filling of the orbitals or slight distortion can give a site a gradient or an asymmetry that the structure's symmetry forbids. Where it makes a site's atoms differ, the largest is given. An NQR line leaves out the hyperfine field of that order, which would split it.", "The remaining notes are on the crystal's structure and ground state.", "Without a U, r²SCAN+rVV10 can turn an insulating oxide or halide with moments into a metal.", "r²SCAN+rVV10 can give a metal moments that are too large, or that the real one lacks, and can choose the wrong order."], "caution": "Some of these results are doubtful; see the notes after them.", "structure": {"cell": {"a": 12.945, "c": 11.967}, "sites": [["Tl", "18f", 0.044, 0.2691, 0.6191], ["Ta", "3a", 0, 0, 0], ["Cl", "18f", 0.0355, 0.2045, 0.377], ["Cl", "18f", 0.0677, 0.1714, 0.8868]], "relaxed_in": "r²SCAN+rVV10", "starting_structure": "a calculated one from the Alexandria database"}, "values": {"sites": {"Tl": {"Vzz_1e21_V_per_m2": 10.2, "asymmetry": 0.42}, "Ta": {"Vzz_1e21_V_per_m2": 1.19, "asymmetry": 0.0, "isotope": "181Ta", "quadrupole_coupling_size_MHz": 91.2, "highest_NQR_line_MHz": 19.5}, "Cl1": {"Vzz_1e21_V_per_m2": 5.65, "asymmetry": 0.52, "Vzz_axis": "at right angles to c (towards a neighbouring Tl)", "isotope": "35Cl", "quadrupole_coupling_size_MHz": 11.2, "highest_NQR_line_MHz": 5.83}, "Cl2": {"Vzz_1e21_V_per_m2": 8.1, "asymmetry": 0.04, "Vzz_axis": "towards a neighbouring Ta", "isotope": "35Cl", "quadrupole_coupling_size_MHz": 16.0, "highest_NQR_line_MHz": 8.0}}}, "ground_state": {"method": "r²SCAN+rVV10", "program": "dft", "energy_above_hull_meV_per_atom": 106, "magnetic_order": "ferromagnetic", "kind_of_order_is_decided_in_this_method": false}, "notes_on_the_results": {"notes": ["By Löwdin's projections, Cl1's p orbital along the axis of Vzz holds 1.73 electrons, and the two across it 1.83 each on average; Cl2's p orbital along the axis of Vzz holds 1.69 electrons, and the two across it 1.82 each on average. These counts move charge from anions to cations, so they compare only between sites with like neighbours, and to about 0.03 electron. In our tests an imbalance of under 0.2 electron followed the gradient poorly.", "At Tl and Ta, a coarser mesh of k-points may change the gradient by up to a quarter, or by 0.04 × 10²¹ V/m² where it is small.", "The remaining notes are on the crystal's structure and ground state.", "The crystal's relaxation moved far from the starting structure.", "The magnetic order is undecided, since no order with opposed spins was tried.", "The ground state's Fermi level lies about 0.2 eV below a gap of about 1.7 eV, with 1 hole between them for every 19 atoms."]}, "run_times": {"this_property": ["r²SCAN+rVV10 single point with electric field gradients, 2 runs (19 atoms, spin-polarised): 86 s (160 k-points) and 96 s (325 k-points) on 16 vCPUs (Intel Xeon).", "r²SCAN+rVV10 single point (19 atoms, 160 k-points, spin-polarised): 2.5 min on 16 vCPUs (Intel Xeon).", "Together these used 88 vCPU-minutes."]}}